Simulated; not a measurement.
{"formula": "TaSe2", "space_group": "P-1", "property": "one free layer's structure and bands, and the energy to peel it off the crystal", "method": {"name": "r²SCAN+rVV10, with HSE06 for the gap that is marked so", "program": "dft", "known_error": "Layers with moments or a Hubbard U are all but untested against measurement, and in our tests of r²SCAN+rVV10 on others its exfoliation energies lay within the wide scatter of measurements for three crystals and 35% under the one measurement for a fourth, the gaps of 11 monolayers were on average a fifth narrower than tunnelling spectra give on a substrate (which itself narrows them), and the ionisation energies of three dichalcogenides were within 0.15 eV of the usual values on a substrate, so that with the narrow gaps their affinities came out 0.4 to 0.6 eV too large, while wide-gap BN's ionisation energy was 1.5 eV too small. Those tests were all without HSE06."}, "notes": ["The layer's other figures leave out spin–orbit coupling.", "The shortest contact between the crystal's layers is Se–Se.", "The layer was relaxed with about 14 Å of vacuum between its images, keeping its symmetry, and wasn't tested for distortions or unstable vibrations. Its cell is converged to about 0.3% by its stress, with any steps made between relaxations in fixed cells.", "The space group and the ground state are the bulk crystal's, as are the sizes of the errors in the later notes, though their warnings about the method hold for the layer too."], "caution": "Some of these results are doubtful; see the notes after them.", "structure": {"free_layer": {"layer_group_in_its_standard_setting": "p-3", "cell": {"a": 12.575, "b": 12.575, "gamma": 120.0}, "columns": ["element", "x", "y", "height_Å", "moment_within_its_sphere_μB"], "atoms": [["Ta", 0.1515, 0.6396, -0.011, 0.0], ["Ta", 0.3604, 0.5118, -0.011, 0.0], ["Ta", 0.4882, 0.8486, -0.011, 0.0], ["Ta", 0.2837, 0.2137, -0.003, 0.04], ["Ta", 0.7863, 0.07, -0.003, 0.04], ["Ta", 0.93, 0.7163, -0.003, 0.04], ["Ta", 0.0, 0.0, 0.0, 0.26], ["Ta", 0.07, 0.2837, 0.003, 0.04], ["Ta", 0.2137, 0.93, 0.003, 0.04], ["Ta", 0.7163, 0.7863, 0.003, 0.04], ["Ta", 0.5118, 0.1515, 0.011, 0.0], ["Ta", 0.6396, 0.4882, 0.011, 0.0], ["Ta", 0.8486, 0.3604, 0.011, 0.0], ["Se", 0.0503, 0.8761, -1.778, 0.01], ["Se", 0.1239, 0.1742, -1.778, 0.01], ["Se", 0.8258, 0.9497, -1.778, 0.01], ["Se", 0.3514, 0.1012, -1.736, 0.0], ["Se", 0.7497, 0.6485, -1.736, 0.0], ["Se", 0.8988, 0.2503, -1.736, 0.0], ["Se", 0.1964, 0.4853, -1.551, 0.0], ["Se", 0.2889, 0.8036, -1.551, 0.0], ["Se", 0.5147, 0.7111, -1.551, 0.0], ["Se", 0.6667, 0.3333, -1.527, 0.0], ["Se", 0.4355, 0.4062, -1.524, 0.0], ["Se", 0.5938, 0.0294, -1.524, 0.0], ["Se", 0.9706, 0.5645, -1.524, 0.0], ["Se", 0.0294, 0.4355, 1.524, 0.0], ["Se", 0.4062, 0.9706, 1.524, 0.0], ["Se", 0.5645, 0.5938, 1.524, 0.0], ["Se", 0.3333, 0.6667, 1.527, 0.0], ["Se", 0.4853, 0.2889, 1.551, 0.0], ["Se", 0.7111, 0.1964, 1.551, 0.0], ["Se", 0.8036, 0.5147, 1.551, 0.0], ["Se", 0.1012, 0.7497, 1.736, 0.0], ["Se", 0.2503, 0.3514, 1.736, 0.0], ["Se", 0.6485, 0.8988, 1.736, 0.0], ["Se", 0.1742, 0.0503, 1.778, 0.01], ["Se", 0.8761, 0.8258, 1.778, 0.01], ["Se", 0.9497, 0.1239, 1.778, 0.01]], "relaxed_in": "r²SCAN+rVV10"}, "bulk_crystal": {"cell": {"a": 8.769, "b": 9.452, "c": 11.206, "alpha": 74.44, "beta": 76.96, "gamma": 87.2}, "sites": [["Ta", "1a", 0, 0, 0], ["Ta", "2i", 0.0697, 0.2134, 0.7163], ["Ta", "2i", 0.1509, 0.4866, 0.3619], ["Ta", "2i", 0.2137, 0.7168, 0.0699], ["Ta", "2i", 0.2825, 0.9297, 0.7864], ["Ta", "2i", 0.3606, 0.1507, 0.4864], ["Ta", "2i", 0.4877, 0.3621, 0.1519], ["Se", "2i", 0.0061, 0.0574, 0.2173], ["Se", "2i", 0.079, 0.2811, 0.9187], ["Se", "2i", 0.0838, 0.1944, 0.4769], ["Se", "2i", 0.1401, 0.4984, 0.6021], ["Se", "2i", 0.1776, 0.4221, 0.1598], ["Se", "2i", 0.2266, 0.7526, 0.2925], ["Se", "2i", 0.2245, 0.6449, 0.8569], ["Se", "2i", 0.3035, 0.9834, 0.9927], ["Se", "2i", 0.3239, 0.8786, 0.5565], ["Se", "2i", 0.3753, 0.2049, 0.6902], ["Se", "2i", 0.4039, 0.1045, 0.2509], ["Se", "2i", 0.4454, 0.4263, 0.3714], ["Se", "2i", 0.4832, 0.3429, 0.9349]], "relaxed_in": "r²SCAN+rVV10", "starting_structure": "a calculated one from the Materials Project"}}, "values": {"exfoliation_energy_meV_per_Å2": 22.7, "exfoliation_energy_meV_per_atom": 80, "layer_band_gap_eV": 0.28, "layer_gap_is_direct": null, "layer_least_direct_gap_within_one_spin_eV": 0.28, "layer_least_direct_gap_at": "M", "layer_band_gap_hse06_eV": 0.57, "layer_band_gap_with_spin_orbit_eV": 0.22, "layer_ionisation_energy_eV": 5.25, "layer_electron_affinity_eV": 4.97, "layer_magnetic_order": "ferromagnetic", "layer_net_moment_μB_per_formula_unit": 0.08, "layer_thickness_between_outermost_nuclei_Å": 3.56, "layer_strain_when_freed_percent": 0.0, "layer_spacing_in_the_crystal_Å": 6.37, "shortest_contact_between_layers_Å": 3.52}, "ground_state": {"method": "r²SCAN+rVV10", "program": "dft", "energy_above_hull_meV_per_atom": 8, "magnetic_order": "none"}, "notes_on_the_results": {"notes": ["The layer's gap comes out indirect, with its valence top at M and its conduction bottom at Γ, but by under 0.1 eV, too little for the method to settle.", "In HSE06, by the DFT code, at the same positions and without spin–orbit coupling, the layer's gap is 0.57 eV. The crystal's gap in HSE06 is zero.", "In the DFT code's r²SCAN+rVV10, the layer's gap is 0.22 eV with spin–orbit coupling and 0.28 eV without. The gaps alone don't show whether it has inverted the bands. The edges weren't searched for, so the gap with it may be narrower. The run with the coupling was started with the spins along the layer's normal.", "Unlike the crystal, the free layer has moments, from a start with parallel spins, which alone was tried.", "r²SCAN can give a metal moments that the real one lacks, so the layer's may be false, and so may the gap that it has with them.", "The remaining notes are on the crystal's structure and ground state.", "The crystal lies 8 meV per atom above another structure of this formula, a measured one (COD 2310532) in space group P6_3/mmc."]}, "run_times": {"this_property": ["r²SCAN+rVV10 single point, 13 runs (39 atoms): from 90 s to 6.3 min (both of those: 25 k-points, spin-polarised, cell with vacuum) on 16 vCPUs, summing to 43 min.", "r²SCAN+rVV10 relaxation in a fixed cell (39 atoms, 25 k-points, spin-polarised, cell with vacuum, 5 steps): 80 s on 16 vCPUs (Intel Xeon).", "r²SCAN+rVV10 single point with band energies, 5 runs (39 atoms, 9 k-points, spin-polarised, cell with vacuum): from 1.8 min (bands at 10 k-points) to 4.1 min (bands at 22 k-points) on 16 vCPUs (Intel Xeon), summing to 13 min.", "HSE06 single point with band energies (39 atoms, 4 k-points, bands at 2 k-points, spin-polarised, cell with vacuum): 5.3 min on 32 vCPUs (Intel Xeon).", "PBEsol+U single point (39 atoms, 4 k-points, spin-polarised, cell with vacuum): 52 s on 4 vCPUs (Intel Xeon).", "HSE06 single point, 3 runs (39 atoms): from 37 s (6 k-points) to 2.0 min (4 k-points, spin-polarised, cell with vacuum) on 32 vCPUs (Intel Xeon), summing to 3.6 min.", "r²SCAN+rVV10+SOC single point with band energies (39 atoms, 9 k-points, bands at 10 k-points, cell with vacuum): 6.9 min on 16 vCPUs (Intel Xeon).", "Together these used 22 vCPU-hours."]}}